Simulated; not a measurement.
{"property": "capture of carriers at a defect's level", "host": "β-Ga₂O₃", "formula": "Ga2O3", "space_group": "C2/m", "defect": "P on a site of O", "symbol": "P_O", "level": "(+2/+1)", "lies_on": "site 3 of O's 3 kinds (3 Ga at a mean 1.87 Å in the crystal)", "method": "Every value is calculated by DFT, and not measured, in our plane-wave PAW DFT code. Each is under its method's name: the screened hybrid HSE06; DD-r²SCAN, which is r²SCAN with a share of 1/ε∞ = 0.265 of unscreened exact exchange; the middle-range hybrid HISS; or plain r²SCAN, whose gap is too narrow. The cell has 170 sites, on r²SCAN's lattice, with one mean-value k-point and smooth cutoffs centred on 510 eV (HSE06 and HISS) and 540 eV (DD-r²SCAN and r²SCAN). Each charge's start came from a search of many sites, shapes and spins in r²SCAN and HSE06. HSE06 relaxed those starts. To find two states that a downhill path joins, one charge's structure is then given the other charge and relaxed. Each method relaxed both states at those spins, and followed each along the line through the minima, with closed shells kept unpolarised. Lower electronic states were searched for at both minima's structures, and not at the other points. The points take a looser SCF tolerance than the default, which moved a test's energy by under 0.2 meV. Where the carrier leaves its orbital on the defect, the difference of the two curves is extended as a straight line. Levels have Kumagai and Oba's correction (Phys. Rev. B 89, 195205), and count from that method's own band edges. The ions beyond the cell are added, as a second vibration that a point charge displaces, to the relaxation energies, Huang–Rhys factors, light, barriers and cross-sections. Cross-sections follow Alkauskas, Yan and Van de Walle (Phys. Rev. B 90, 075202), on each method's anharmonic curves. All take HSE06's electron–phonon coupling with the bands within 26 meV of the edge, uncorrected for the cell's charge, and a point charge's Sommerfeld factor at HSE06's harmonic mean mass. That analysis is by our own code. There is no spin–orbit coupling, dispersion term, vibrational entropy or narrowing of the gap by vibrations.", "lab_check": {"result": "This kind missed most of the marks that were set before it was compared with measurements. Only its levels passed. The figures are HSE06's, mostly for Si, Ge and GaN, and no gate oxide or silicon nitride was checked.", "levels": "Passed in HSE06 and DD-r²SCAN, and missed in the other two. 55 of 57 were found, and missed by 0.13 eV on average (10% of the gap), and by up to 0.67. DD-r²SCAN's missed by 0.13, HISS's by 0.18 and r²SCAN's by 0.28. Differences within a host missed by 0.14 eV, which is 90% of their mean size, though those over 0.2 eV had the right sign in 93% of pairs. The only three in oxides (Ga₂O₃ and ZnO) were all about 0.4 eV too shallow (34 to 71% of their depth). HSE06's gaps of GaN and AlN are 8% too narrow, and the other hybrids' 5 to 16% too wide. Oxides' gaps may be further off.", "relaxation_energies": "Missed. 20 were too large by 0.17 eV on average (53% of the measured mean), as an offset and not a factor, and the other hybrids' were larger still. In GaN about 0.07 eV of that comes from how the measured ones are defined. Changes within a host were good to 28%, and those over 0.1 eV had the right sign in 96% of pairs. Ten phonon energies were 37% too low, largely as they leave out the ions beyond the cell.", "light": "Missed. All 16 energies were too low, by 0.45 eV on average (17%; DD-r²SCAN's missed by 12% and HISS's by 11%) and by up to 1.3 in ZnO, though changes over 0.2 eV within a host all had the right sign. Ten widths in GaN were within 11% on average, but their order was unreliable.", "cross_sections": "Missed badly. 30 of 44 got a value. The 16 that release under three times their relaxation energy were off by a median factor of 10, and by up to 10⁵. The other 14 were off by a median factor of about 6,000, and by up to 10¹⁰ or more, nearly all too low, as were all 7 at attractive centres.", "barriers": "Missed. The cross-sections' own had a value for only 11, which missed by 0.02 eV on average, or as much as their size. Of the 16 classical barriers on the curves, 8 were under 0.1 eV, and the rest were 0.12 to 2.3 eV. So a high barrier or a small cross-section here doesn't show that the real capture is slow."}, "known_error": "A random sample, of 69 levels of 25 defects, was repeated in HSE06 in a cell about twice as large, at one k-point. In gaps over 2 eV the levels moved by 0.3% of the gap on average, the relaxation energies by 1.5% of their mean and the barriers by 5% of theirs. In narrower gaps those were 1.3%, 7% and 27%, the last mostly in a few cases. Cross-sections typically moved under twofold, but at worst by over 10⁵ (in Ge). By the later, fuller set of those repeats, about one in nine distances between the minima, and one in seven Huang–Rhys factors, moved by 10% or more. Searching 26 crossings in all coordinates changed their barriers by about 20% of their mean, and lowered 5 by over 0.1 eV. In a small cell, VASP's HSE06 repeated 172 sums of the two relaxation energies to 0.3% of their mean in the wider gaps, and to 0.5% in the narrower. In one more it ended in another electronic state, and was 55% higher. A barrier that rests on an extended curve is rough. Searching 47 defects again, with three times the random moves, found a state that was over 0.1 eV lower at 5 of their 154 stable charges (3%), all in oxides.", "definitions": "Q is the mass-weighted distance along the straight line from the higher charge's minimum (x = 0) to the lower's (x = 1). A charge's relaxation energy is its energy at the other's structure above its own minimum. Its phonon energy is from the cell's curvature along Q about that minimum, and its Huang–Rhys factor counts the phonons in its relaxation. A barrier on the curves is the least classical energy at which the two states meet, with the carrier at its band's edge. Tunnelling or a crossing off the line can make a real activation energy far lower, and a repulsive centre's field adds to it. Marcus's is (released − λ)²/4λ, for the mean relaxation energy λ, where the two are within twofold. A capture is inverted if it releases more than the final charge's relaxation energy. Light's energies are vertical ones, between the level and that band's edge. They're given where they lie in the gap and both charges keep the carrier on the defect, and don't show that it glows. A width is at half height, for a Gaussian. It takes one vibration along the line for all those in the cell, and so is narrower than they would give wherever soft and stiff ones both take part. A cross-section is for direct capture by many phonons alone, into one final structure, and is the coefficient over √(3kT/m), with the density-of-states mass. It leaves out capture through excited or hydrogen-like states, other vibrations, Auger capture and light, so a real one can be far larger. The carrier is taken to be in its band, though many oxides trap holes by themselves. A host's atom between the sites, with an empty site beside it, has sometimes just swung aside by about 1 Å, with its bonds whole. A small v is a vacancy.", "notes_with_values_in_HSE06_unless_they_name_another_method": ["In this host HSE06 traps a hole with no defect, about 0.24 eV from its band's edge. So a defect binds one only by as much as its level is deeper than that.", "Some of these results are doubtful; see the notes after them."], "band_gap_eV": {"HSE06": 4.21, "DD-r²SCAN": 5.54, "HISS": 5.39, "r²SCAN": 3.02}, "level_above_valence_band_eV": {"HSE06": 1.07, "DD-r²SCAN": 1.71, "HISS": 1.55, "r²SCAN": 0.35}, "distance_between_the_minima_u½Å": {"HSE06": 2.47, "DD-r²SCAN": 2.6, "HISS": 2.65, "r²SCAN": 2.27}, "longest_move_of_an_atom_Å": {"HSE06": 0.17, "DD-r²SCAN": 0.18, "HISS": 0.19, "r²SCAN": 0.15}, "part_of_each_relaxation_energy_from_ions_beyond_the_cell_eV": 0.3, "states": [{"charge": 2, "net_spin_μB": 1, "structure_in_HSE06": "One P lies 0.69 Å from a 3-fold site of O, with 1 O at 1.66 Å and 3 Ga at 2.26 to 2.42 Å.", "relaxation_is_a_rough_one_from_an_extended_curve_in": "r²SCAN", "relaxation_energy_eV": {"HSE06": 0.98, "DD-r²SCAN": 1.09, "HISS": 1.14, "r²SCAN": 0.81}, "phonon_energy_meV": {"HSE06": 31, "DD-r²SCAN": 32, "HISS": 32, "r²SCAN": 30}, "Huang_Rhys_factor": {"HSE06": 25.0, "DD-r²SCAN": 28.0, "HISS": 30.0, "r²SCAN": 21.0}}, {"charge": 1, "net_spin_μB": 0, "structure_in_HSE06": "One P lies 0.59 Å from a 3-fold site of O, with 1 O at 1.72 Å and 3 Ga at 2.23 to 2.24 Å.", "relaxation_energy_eV": {"HSE06": 1.17, "DD-r²SCAN": 1.29, "HISS": 1.35, "r²SCAN": 1.01}, "phonon_energy_meV": {"HSE06": 35, "DD-r²SCAN": 36, "HISS": 36, "r²SCAN": 34}, "Huang_Rhys_factor": {"HSE06": 29.0, "DD-r²SCAN": 31.0, "HISS": 33.0, "r²SCAN": 25.0}}], "electron_capture": {"reaction": "P_O(+2) + e⁻ → P_O(+1)", "centre": "attractive", "energy_released_eV": {"HSE06": 3.14, "DD-r²SCAN": 3.83, "HISS": 3.84, "r²SCAN": 2.67}, "Marcus's_barrier_eV": {"HSE06": 0.99, "DD-r²SCAN": 1.47, "HISS": 1.35, "r²SCAN": 0.85}, "emitted_light_eV": {"HSE06": 1.97, "DD-r²SCAN": 2.54, "HISS": 2.49, "r²SCAN": 1.66}, "its_width_at_0_K_eV": {"HSE06": 0.56, "DD-r²SCAN": 0.58, "HISS": 0.59, "r²SCAN": 0.53}, "absorbed_light_that_frees_the_carrier_eV": {"HSE06": 4.12, "DD-r²SCAN": 4.92, "HISS": 4.98}, "doubts_on_the_cross_section": "An attractive centre often captures much faster through its hydrogen-like states.", "direct_multiphonon_cross_section_at_300_K_cm²": {"HSE06": 1.2e-22, "DD-r²SCAN": "under 1e-24", "HISS": "under 1e-24", "r²SCAN": 4.9e-21}, "in_HSE06": {"coupling_eV_per_u½Å": 0.0052, "coupling_taken_at": "P_O(+1)", "Sommerfeld_factor_at_300_K": 15.0, "coefficient_at_300_K_cm³_per_s": 2.7e-15, "cross_section_cm²": {"150 K": 5.9e-24, "450 K": 2.1e-21}, "its_activation_energy_near_300_K_eV": 0.17}}, "hole_capture": {"reaction": "P_O(+1) + h⁺ → P_O(+2)", "centre": "repulsive", "energy_released_eV": {"HSE06": 1.07, "DD-r²SCAN": 1.71, "HISS": 1.55, "r²SCAN": 0.35}, "barrier_rests_on_an_extended_curve_in": "HSE06, DD-r²SCAN and HISS", "barrier_on_the_curves_eV": {"HSE06": 0.0, "HISS": 0.05, "r²SCAN": 0.07}, "Marcus's_barrier_eV": {"HSE06": 0.0, "DD-r²SCAN": 0.06, "HISS": 0.02, "r²SCAN": 0.09}, "emitted_light_eV": {"HSE06": 0.09, "DD-r²SCAN": 0.63, "HISS": 0.41}, "its_width_at_0_K_eV": {"DD-r²SCAN": 0.5}, "absorbed_light_that_frees_the_carrier_eV": {"HSE06": 2.24, "DD-r²SCAN": 3.0, "HISS": 2.9, "r²SCAN": 1.36}, "doubts_on_the_cross_section": "A point charge overstates the repulsion of so heavy or weakly screened a carrier.", "direct_multiphonon_cross_section_at_300_K_cm²": {"HSE06": 1.8e-20, "DD-r²SCAN": 1.4e-21, "HISS": 6.8e-21, "r²SCAN": 1.1e-21}, "its_range_among_the_hybrids_in_decades": 1.1, "in_HSE06": {"coupling_eV_per_u½Å": 0.0067, "coupling_taken_at": "P_O(+2)", "Sommerfeld_factor_at_300_K": 1.4e-05, "coefficient_at_300_K_cm³_per_s": 1.1e-13, "cross_section_cm²": {"150 K": 6.6e-22, "450 K": 7.9e-20}, "its_activation_energy_near_300_K_eV": 0.1}}, "agreement_between_methods": {"the_level_lies": {"in the gap's lower half": "HSE06, DD-r²SCAN, HISS and r²SCAN"}, "the_lower_barrier_on_the_curves_is": {"the hole's": "HSE06, DD-r²SCAN, HISS and r²SCAN"}, "the_electron's_capture_is": {"inverted": "HSE06, DD-r²SCAN, HISS and r²SCAN"}, "the_hole's_capture_is": {"inverted": "HSE06, DD-r²SCAN and HISS", "not inverted": "r²SCAN"}, "range_of_λ_among_the_hybrids_as_percent_of_its_mean": 14}, "atoms_in_HSE06": {"orbital_that_takes_the_carrier": "By Löwdin's projections at x = 0.5 and one k-point, which can make like atoms differ, it has 40% on P1 (mostly p), 10% on O2 (mostly p), 7% on O3 (mostly p), 6% on Ga3 (mostly p) and 5% on O4 (mostly p), and 2% on the half of the atoms that is furthest from the defect.", "bonds_and_near_distances_that_change_most_Å_from_+2_to_+1": ["Ga3–O3 2.217 → 2.403", "Ga3–P1 2.416 → 2.242", "O2–Ga3 2.257 → 2.412", "Ga6–O2 2.029 → 1.944", "Ga5–O3 2.071 → 2.002", "O2–Ga4 2.070 → 2.004"], "columns": "atom | place at x = 0, in Å from the defect's middle | move to x = 1, in Å | moments at x = 0 and 1, in μB | Bader charges likewise", "nearest_atoms": ["P1 | 0.00 0.00 0.00 | 0.11 -0.03 -0.09 | 0.41 0.00 | 0.40 0.06", "O1 | -0.28 -0.02 1.63 | 0.03 0.00 -0.05 | 0.03 0.00 | -1.46 -1.44", "Ga1 | -1.08 1.73 -0.97 | 0.04 -0.07 0.00 | 0.03 0.00 | 1.79 1.75", "Ga2 | -1.05 -1.78 -0.98 | 0.00 0.06 0.01 | 0.05 0.00 | 1.79 1.75", "Ga3 | 2.36 -0.06 -0.49 | -0.06 0.03 -0.06 | 0.08 0.00 | 1.90 1.82", "O2 | 1.86 1.52 1.04 | 0.04 0.15 0.07 | 0.10 0.00 | -1.30 -1.34", "O3 | 1.91 -1.59 1.04 | 0.01 -0.13 0.07 | 0.06 0.00 | -1.31 -1.34", "O4 | 2.30 1.50 -1.53 | 0.12 0.07 -0.03 | 0.04 0.00 | -1.32 -1.34", "O5 | 2.34 -1.59 -1.55 | 0.09 -0.03 -0.01 | 0.03 0.00 | -1.32 -1.34", "Ga4 | 1.96 3.05 -0.36 | 0.02 0.01 0.02 | 0.00 0.00 | 2.06 2.06", "Ga5 | 2.00 -3.12 -0.35 | -0.01 0.01 0.02 | 0.00 0.00 | 2.06 2.06", "Ga6 | 3.76 1.51 1.75 | -0.03 0.02 0.02 | 0.00 0.00 | 2.05 2.05"]}, "curves_in_HSE06": {"columns": "x | Q in u½Å | the cell's energy in eV above its own minimum, of P_O(+2) | of P_O(+1). Brackets mark a point that the curve leaves out, as one charge's electrons are changing their state there or before it, and a dash one that wasn't obtained.", "points": ["-1.81 | -4.48 | 2.612 | (6.121)", "-1.35 | -3.33 | 1.410 | (4.559)", "-0.90 | -2.21 | 0.609 | 3.064", "-0.44 | -1.09 | 0.146 | 1.801", "0.00 | 0.00 | 0.000 | 0.874", "0.25 | 0.62 | 0.044 | 0.495", "0.50 | 1.23 | 0.176 | 0.221", "0.75 | 1.85 | 0.391 | 0.056", "1.00 | 2.47 | 0.684 | 0.000", "1.40 | 3.45 | (1.207) | 0.143", "1.81 | 4.48 | – | 0.605", "2.23 | 5.51 | – | 1.407", "2.66 | 6.58 | – | 2.610"]}, "host_crystal": {"primitive_cell_Å": ["0.0000 3.0398 0.0000", "-1.3888 0.0000 5.6410", "6.1283 -1.5199 0.0022"], "supercell_matrix": [[-2, -2, -1], [-4, 1, 0], [1, -1, -2]], "nearest_image_Å": 12.6, "means_over_directions_in_r²SCAN": {"optical_permittivity": 3.78, "static_permittivity": 11.0, "mean_longitudinal_optical_phonon_meV": 80}, "masses_of_one_band_and_valley_in_HSE06": {"electron": {"density_of_states": 0.27, "harmonic_mean": 0.27}, "hole": {"density_of_states": 3.7, "harmonic_mean": 3.6}}}, "notes_on_the_results": {"notes_with_values_in_HSE06_unless_they_name_another_method": ["This P_O(+2) lies 0.71 eV above the lowest that was found at that charge, which lies on site 1 of O's 3 kinds (3 Ga at a mean 1.91 Å in the crystal). The level between the two charges' lowest states, which needs a change of site, is at 1.78 eV from the valence band's edge.", "P_O(+2) is never the lowest charge (a negative U), by at least 0.75 eV: +3 and +1 are equal at 2.53 eV from the valence band's edge, though their lowest states and its own aren't all on one kind of site."]}, "run_times": ["HSE06 relaxation and search for lower electronic states in our DFT code, 4 runs (170 atoms): 20 to 37 s each on one H100.", "HSE06 in our DFT code: both charges' relaxations, the points of both curves, and the searches for lower electronic states (170 atoms): 181 s on one H100.", "HSE06 relaxation of the perfect supercell, and band edges in the primitive cell, in our DFT code (170 atoms): 19 s on one H200.", "HSE06 electron–phonon couplings with the band edges in our DFT code (170 atoms): 173 s on one H100.", "DD-r²SCAN in our DFT code: both charges' relaxations, the points of both curves, and the searches for lower electronic states (170 atoms): 267 s on one H100.", "DD-r²SCAN relaxation of the perfect supercell, and band edges in the primitive cell, in our DFT code (170 atoms): 17 s on one H200.", "HISS in our DFT code: both charges' relaxations, the points of both curves, and the searches for lower electronic states (170 atoms): 252 s on one H100.", "HISS relaxation of the perfect supercell, and band edges in the primitive cell, in our DFT code (170 atoms): 51 s on one H200.", "r²SCAN in our DFT code: both charges' relaxations, the points of both curves, and the searches for lower electronic states (170 atoms): 792 s on 32 vCPUs (AMD EPYC 9755).", "r²SCAN relaxation of the perfect supercell, and band edges in the primitive cell, in our DFT code (170 atoms): 20 s on 32 vCPUs (AMD EPYC)."]}